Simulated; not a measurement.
{"formula": "Ce2BiO2", "space_group": "I4/mmm", "property": "electric field gradients and quadrupole couplings", "method": {"name": "r²SCAN", "program": "dft", "known_error": "In our tests on 74 crystals, none a known magnet or with a U, 83 quadrupole couplings lay typically 10% from the measured ones, but small ones can be far off, and in four salts with nearly degenerate d orbitals Fe's Mössbauer splittings were mostly 1.6 to 3 times too large."}, "notes": ["The gradients are for atoms at rest. Vzz is the tensor's principal value of largest size. A coupling is the size of eQVzz/h, for the isotope's tabulated quadrupole moment Q (Stone, IAEA, INDC(NDS)-0833, 2021, and for Bi arXiv:2503.19488). The gradients are calculated with harder PAW data than usual, which can change the gradients at elements other than Bi by about a tenth.", "Spin–orbit coupling is left out, which can move the gradients at and beside Ce and Bi. In our tests it moved some heavy elements' by next to nothing, and Bi's in Bi₂Se₃ by over half.", "The gradients are those of the magnetic state, whose order, uneven filling of the orbitals or slight distortion can give a site a gradient or an asymmetry that the structure's symmetry forbids. Where it makes a site's atoms differ, the largest is given. An NQR line leaves out the hyperfine field of that order, which would split it.", "The remaining notes are on the crystal's structure and ground state.", "r²SCAN leaves the 4f electron of trivalent Ce at the Fermi level, which can make an insulator a metal. A partly filled 4f shell has several states in r²SCAN, and a calculation can end in one that is up to 0.1 eV per atom above the lowest.", "Without a U, r²SCAN can turn an insulating oxide or halide with moments into a metal.", "r²SCAN can give a metal moments that are too large, or that the real one lacks, and can choose the wrong order."], "caution": "Some of these results are doubtful; see the notes after them.", "structure": {"cell": {"a": 4.021, "c": 13.542}, "sites": [["Ce", "4e", 0, 0, 0.3388], ["Bi", "2a", 0, 0, 0], ["O", "4d", 0, 0.5, 0.25]], "relaxed_in": "r²SCAN", "starting_structure": "a measured one from the Crystallography Open Database"}, "values": {"sites": {"Ce": {"Vzz_1e21_V_per_m2": null}, "Bi": {"Vzz_1e21_V_per_m2": -48.1, "asymmetry": 0.05, "Vzz_axis": "at 49° to its shortest bond (to Ce)", "isotope": "209Bi", "quadrupole_coupling_size_MHz": 490, "highest_NQR_line_MHz": 81.7}, "O": {"Vzz_1e21_V_per_m2": 0.39, "asymmetry": 0.1, "isotope": "17O", "quadrupole_coupling_size_MHz": 0.239, "highest_NQR_line_MHz": 0.072}}}, "ground_state": {"method": "r²SCAN", "program": "dft", "energy_above_hull_meV_per_atom": 0, "magnetic_order": "ferromagnetic", "kind_of_order_is_decided_in_this_method": false}, "notes_on_the_results": {"notes": ["In 10²¹ V/m², Vzz comes out as +2.69 (asymmetry 0.44) at Ce. That isn't given as a value, since the f shell may be partly filled, and this calculation can't be relied on for which of its orbitals are filled.", "By Löwdin's projections, Bi's p orbital along the axis of Vzz holds 1.38 electrons, and the two across it 1.20 each on average. These counts move charge from anions to cations, so they compare only between sites with like neighbours, and to about 0.03 electron. In our tests an imbalance of under 0.2 electron followed the gradient poorly.", "At O, a coarser mesh of k-points may change the gradient by up to a quarter, or by 0.04 × 10²¹ V/m² where it is small.", "The remaining notes are on the crystal's structure and ground state.", "The magnetic order is undecided, since an order that lay near or below parallel spins in rougher runs has no final run on this structure.", "A distortion to a lower symmetry strains the crystal by up to 0.6% and shifts atoms by up to 0.03 Å, which is averaged out in the structure that is given."]}, "run_times": {"this_property": ["r²SCAN single point with electric field gradients, 2 runs (10 atoms, spin-polarised, 800 eV cutoff): 6.5 min (972 k-points) and 12 min (1,800 k-points) on 16 vCPUs (AMD EPYC).", "r²SCAN single point (10 atoms, 400 k-points, spin-polarised): 96 s on 16 vCPUs (AMD EPYC).", "Together these used 5.5 vCPU-hours."]}}